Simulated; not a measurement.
{"formula": "Zr4Ga2CN", "space_group": "P-3m1", "property": "plasma frequency and Fermi velocity", "method": {"name": "r²SCAN", "program": "The DFT code and BoltzTraP2 26.3.1", "known_error": "In our tests on 28 metals, its plasma frequencies missed the measured ones by 13% in the median and were mostly too high, most of all in the magnets Fe and FeSn, at 1.7 and 2.6 times the measured."}, "notes": ["BoltzTraP2 interpolated the bands from 423 irreducible k-points. The sums over the Fermi surface are at 300 K, without spin–orbit coupling. The plasma frequency is Drude's, unscreened. All electrons are taken to have one mean free path λ, which isn't calculated. Correlations that make electrons heavier are left out."], "values": {"plasma_frequency_eV": 3.51, "rms_fermi_velocity_1e5_m_per_s": 4.9, "resistivity_times_mean_free_path_1e-16_ohm_m2": 21.0, "lowest_plasma_frequency_eV": 2.77, "highest_plasma_frequency_eV": 3.83, "resistivity_times_mean_free_path_along_best_axis_1e-16_ohm_m2": 18.2, "resistivity_times_mean_free_path_along_worst_axis_1e-16_ohm_m2": 30.6}, "structure": {"cell": {"a": 3.308, "c": 13.979}, "sites": [["Zr", "2d", "1/3", "2/3", 0.0907], ["Zr", "2d", "1/3", "2/3", 0.4114], ["Ga", "2d", "1/3", "2/3", 0.7477], ["C", "1a", 0, 0, 0], ["N", "1b", 0, 0, 0.5]], "relaxed_in": "r²SCAN", "starting_structure": "a calculated one from the Open Quantum Materials Database"}, "ground_state": {"method": "r²SCAN", "program": "dft", "energy_above_hull_meV_per_atom": 78, "magnetic_order": "none"}, "notes_on_the_results": {"notes": ["The plasma frequency is 3.83 eV in the ab plane and 2.77 along c, with a root mean square of 3.51. On their own k-mesh, these sums have 0.33 states per eV and atom at the Fermi level.", "The resistivity times λ is 18.2 × 10⁻¹⁶ Ω m² in the ab plane and 30.6 along c, with a harmonic mean of 21.0."]}, "run_times": {"this_property": ["r²SCAN single point with band energies (8 atoms, 432 k-points, bands at 88 k-points): 24 s on 4 vCPUs (Intel Xeon).", "r²SCAN single point with band energies, 4 runs (8 atoms, 432 k-points): from 5 s (bands at 198 k-points) to 10 s (bands at 320 k-points) on 16 vCPUs (AMD EPYC), summing to 26 s.", "BoltzTraP2, band interpolation and Boltzmann transport, 3 runs (8 atoms, 6 bands): from 5 s (88 irreducible k-points) to 7 s (423 irreducible k-points) on 4 vCPUs (AMD EPYC), summing to 19 s.", "Together these used 9.8 vCPU-minutes."]}}